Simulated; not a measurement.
{"formula": "FeWO4", "space_group": "P2/c", "property": "relaxed structure and ground state", "method": {"name": "optB88-vdW", "program": "VASP 6.6.1", "in_general": "The crystal is relaxed with density functional theory in VASP, a plane-wave PAW code, using optB88-vdW, a nonlocal van der Waals functional, with spin. DFT starts from a learned potential's guess (PET-MAD or PET-OMat) where that lies near the starting structure, and from the starting structure too where the guess goes far. A few collinear magnetic orders are tried wherever a moment survives, and the relaxation keeps the starting symmetry unless such an order lowers it. All this is at 0 K, for perfectly ordered crystals, without zero-point energy, spin–orbit coupling or a Hubbard U. VASP gives the energies, forces and stresses, and our own optimiser moves the atoms and the cell, with the stress corrected for the finite cutoff.", "caveats": ["This functional's exchange is a GGA's, which makes a magnetic insulator's gap far too narrow, or closes it. In our test rev-vdW-DF2 gave NiCl₂ 1.0 eV, where HSE06 gave 4.2.", "The ground state's runs didn't search the filling of the open d or f shell, so a state of lower energy, perhaps with a gap, may have been missed."]}, "notes": ["This functional's exchange is a GGA's, which makes a magnetic insulator's gap far too narrow, or closes it. In our test rev-vdW-DF2 gave NiCl₂ 1.0 eV, where HSE06 gave 4.2."], "values": {"volume_Å3_per_atom": 11.07, "density_g_per_cm3": 7.59, "formation_energy_eV_per_atom": -2.026, "band_gap_eV": 0.06, "least_direct_gap_eV": 0.06, "magnetic_order": "antiferromagnetic", "net_spin_moment_μB_per_formula_unit": 0.0, "largest_atomic_spin_moment_μB": 3.28}, "structure": {"cell": {"a": 4.683, "b": 5.708, "c": 4.971, "beta": 89.32}, "sites": [["Fe", "2e", 0, 0.1522, 0.25], ["W", "2f", 0.5, 0.6745, 0.25], ["O", "4g", 0.2432, 0.1263, 0.6003], ["O", "4g", 0.2794, 0.3883, 0.073]], "relaxed_in": "optB88-vdW", "starting_structure": "a measured one from the Crystallography Open Database", "before_relaxation": {"space_group": "P2/c", "cell": {"a": 4.73, "b": 5.703, "c": 4.952, "beta": 90}, "sites": [["Fe", "2e", 0, 0.1744, 0.25], ["W", "2f", 0.5, 0.6799, 0.25], ["O", "4g", 0.2462, 0.1256, 0.6096], ["O", "4g", 0.2841, 0.395, 0.066]]}}, "measured": ["Measured at an unlisted temperature: a = 4.730 Å, b = 5.703 Å, c = 4.952 Å and β = 90.00° (Zeitschrift für Kristallographie 124, 192, 1967; COD 9008124). The relaxed volume is 0.5% smaller. In the measured cell, the relaxed fractional coordinates put every atom within 0.13 Å of its measured place."], "notes_on_the_results": {"notes": ["Relaxed FeWO₄: space group P2/c, 12 atoms in the primitive cell, 11.07 Å³ per atom, 7.59 g/cm³", "Neighbours: Fe has 6 O (2 at 2.07, 2 at 2.09 and 2 at 2.10 Å) [FeO₆ octahedron, angles 81 to 99°]. W has 6 O (2 at 1.82, 2 at 1.93 and 2 at 2.13 Å) [WO₆ octahedron, uneven bonds, angles 77 to 103°]. O1 has 1 W at 1.82 Å and 2 Fe at 2.09 and 2.10 Å. O2 has 2 W at 1.93 and 2.13 Å and 1 Fe at 2.07 Å. The shortest Fe–Fe distance is 3.03 Å, W–W 3.19 Å and Fe–W 3.54 Å.", "Formation energy: −2.026 eV per atom, from ferromagnetic bcc Fe (space group Im-3m), bcc W (space group Im-3m) and O₂ molecules.", "Magnetism: antiferromagnetic, with no net moment. Spins are parallel out to 3.03 Å, and opposed in half of the Fe–Fe pairs at 4.68 Å and in none at 4.97 Å. The spins form alternating (100) layers, 4.7 Å apart. The moments within atomic spheres, whose radii are about 0.4 of each atom's shortest bond and so grow with it, are Fe ±3.28, O1 ±0.05 μB.", "This is the lowest state found from 13 collinear starts. On the structure relaxed from parallel spins, rougher runs with fewer k-points give the states these energies in meV per Fe, by the share of Fe–Fe pairs that are opposed: this order (none at 3.06 Å, none at 4.66 Å, all at 4.68 Å and none at 5.72 Å), −15.3; none at 3.06 Å, all at 4.66 Å, all at 4.68 Å and all at 5.72 Å, −11.3; none at 3.06 Å, all at 4.66 Å, none at 4.68 Å and all at 5.72 Å, −5.2; parallel, 0; all at 3.06 Å, all at 4.66 Å, none at 4.68 Å and none at 5.72 Å, +65. With each relaxed and with the full k-points, this state lies 16.2 meV per Fe below parallel spins. The list leaves out further states, from +27 up.", "Band gap (optB88-vdW): 0.06 eV, direct. That is in the zone of the magnetic cell, which is twice as large as the crystal's primitive cell and folds its bands."]}, "run_times": {"this_calculation": ["VASP, optB88-vdW single point, 9 runs (12 atoms): from 82 s (96 k-points, light settings) to 9.8 min (360 k-points, spin-polarised) on 16 vCPUs, summing to 33 min.", "VASP, optB88-vdW single point, 12 runs (24 atoms, spin-polarised): from 2.9 min (54 k-points, light settings) to 23 min (180 k-points) on 32 vCPUs, summing to 87 min.", "The learned potential PET-OMat, finite-difference Hessian to precondition DFT's relaxation, 5 runs: from 7 s (12 atoms) to 11 s (24 atoms) on 4 vCPUs (AMD EPYC), summing to 47 s.", "VASP, optB88-vdW relaxation, 3 runs (12 atoms): from 8.5 min (160 k-points, 6 steps) to 21 min (150 k-points, spin-polarised, 5 steps) on 16 vCPUs (AMD EPYC), summing to 47 min.", "VASP, optB88-vdW relaxation, 2 runs (24 atoms, spin-polarised): 25 min (72 k-points, 4 steps) and 50 min (90 k-points, 6 steps) on 32 vCPUs (AMD EPYC).", "VASP, optB88-vdW single point with band energies (24 atoms, 180 k-points, bands at 187 k-points, spin-polarised): 40 min on 32 vCPUs (Intel Xeon).", "Together these used 129 vCPU-hours."]}}